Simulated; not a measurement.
{"property": "capture of carriers at a defect's level", "host": "β-Ga₂O₃", "formula": "Ga2O3", "space_group": "C2/m", "defect": "Hf on a site of Ga next to a vacancy of Ga", "symbol": "Hf_Ga–v_Ga", "level": "(+1/0)", "lies_on": "site 1 of Ga's 2 kinds (4 O at a mean 1.84 Å in the crystal) and site 1 of Ga's 2 kinds (4 O at a mean 1.84 Å in the crystal)", "method": "Every value is calculated by DFT, and not measured, in our plane-wave PAW DFT code. Each is under its method's name: the screened hybrid HSE06; DD-r²SCAN, which is r²SCAN with a share of 1/ε∞ = 0.265 of unscreened exact exchange; the middle-range hybrid HISS; or plain r²SCAN, whose gap is too narrow. The cell has 170 sites, on r²SCAN's lattice, with one mean-value k-point and smooth cutoffs centred on 510 eV (HSE06 and HISS) and 540 eV (DD-r²SCAN and r²SCAN). Each charge's start came from a search of many sites, shapes and spins in r²SCAN and HSE06, on an earlier build, or from further HSE06 relaxations that bettered it. HSE06 relaxed those starts. To find two states that a downhill path joins, one charge's structure is then given the other charge and relaxed. Each method relaxed both states at those spins, and followed each along the line through the minima, with closed shells kept unpolarised. Lower electronic states were searched for at both minima's structures, and not at the other points. The points take a looser SCF tolerance than the default, which moved a test's energy by under 0.2 meV. Where the carrier leaves its orbital on the defect, the difference of the two curves is extended as a straight line. Levels have Kumagai and Oba's correction (Phys. Rev. B 89, 195205), and count from that method's own band edges. The ions beyond the cell are added, as a second vibration that a point charge displaces, to the relaxation energies, Huang–Rhys factors, light, barriers and cross-sections. Cross-sections follow Alkauskas, Yan and Van de Walle (Phys. Rev. B 90, 075202), on each method's anharmonic curves. All take HSE06's electron–phonon coupling with the bands within 26 meV of the edge, uncorrected for the cell's charge, and a point charge's Sommerfeld factor at HSE06's harmonic mean mass. That analysis is by our own code. There is no spin–orbit coupling, dispersion term, vibrational entropy or narrowing of the gap by vibrations.", "lab_check": {"result": "This kind missed most of the marks that were set before it was compared with measurements. Only its levels passed. The figures are HSE06's, mostly for Si, Ge and GaN, and no gate oxide or silicon nitride was checked.", "levels": "Passed in HSE06 and DD-r²SCAN, and missed in the other two. 55 of 57 were found, and missed by 0.13 eV on average (10% of the gap), and by up to 0.67. DD-r²SCAN's missed by 0.13, HISS's by 0.18 and r²SCAN's by 0.28. Differences within a host missed by 0.14 eV, which is 90% of their mean size, though those over 0.2 eV had the right sign in 93% of pairs. The only three in oxides (Ga₂O₃ and ZnO) were all about 0.4 eV too shallow (34 to 71% of their depth). HSE06's gaps of GaN and AlN are 8% too narrow, and the other hybrids' 5 to 16% too wide. Oxides' gaps may be further off.", "relaxation_energies": "Missed. 20 were too large by 0.17 eV on average (53% of the measured mean), as an offset and not a factor, and the other hybrids' were larger still. In GaN about 0.07 eV of that comes from how the measured ones are defined. Changes within a host were good to 28%, and those over 0.1 eV had the right sign in 96% of pairs. Ten phonon energies were 37% too low, largely as they leave out the ions beyond the cell.", "light": "Missed. All 16 energies were too low, by 0.45 eV on average (17%; DD-r²SCAN's missed by 12% and HISS's by 11%) and by up to 1.3 in ZnO, though changes over 0.2 eV within a host all had the right sign. Ten widths in GaN were within 11% on average, but their order was unreliable.", "cross_sections": "Missed badly. 30 of 44 got a value. The 16 that release under three times their relaxation energy were off by a median factor of 10, and by up to 10⁵. The other 14 were off by a median factor of about 6,000, and by up to 10¹⁰ or more, nearly all too low, as were all 7 at attractive centres.", "barriers": "Missed. The cross-sections' own had a value for only 11, which missed by 0.02 eV on average, or as much as their size. Of the 16 classical barriers on the curves, 8 were under 0.1 eV, and the rest were 0.12 to 2.3 eV. So a high barrier or a small cross-section here doesn't show that the real capture is slow."}, "known_error": "A random sample, of 69 levels of 25 defects, was repeated in HSE06 in a cell about twice as large, at one k-point. In gaps over 2 eV the levels moved by 0.3% of the gap on average, the relaxation energies by 1.5% of their mean and the barriers by 5% of theirs. In narrower gaps those were 1.3%, 7% and 27%, the last mostly in a few cases. Cross-sections typically moved under twofold, but at worst by over 10⁵ (in Ge). By the later, fuller set of those repeats, about one in nine distances between the minima, and one in seven Huang–Rhys factors, moved by 10% or more. Searching 26 crossings in all coordinates changed their barriers by about 20% of their mean, and lowered 5 by over 0.1 eV. In a small cell, VASP's HSE06 repeated 172 sums of the two relaxation energies to 0.3% of their mean in the wider gaps, and to 0.5% in the narrower. In one more it ended in another electronic state, and was 55% higher. A barrier that rests on an extended curve is rough. Searching 61 defects again, with three times the random moves, found a lower state at 7 of their 183 stable charges (4%).", "definitions": "Q is the mass-weighted distance along the straight line from the higher charge's minimum (x = 0) to the lower's (x = 1). A charge's relaxation energy is its energy at the other's structure above its own minimum. Its phonon energy is from the cell's curvature along Q about that minimum, and its Huang–Rhys factor counts the phonons in its relaxation. A barrier on the curves is the least classical energy at which the two states meet, with the carrier at its band's edge. Tunnelling or a crossing off the line can make a real activation energy far lower, and a repulsive centre's field adds to it. Marcus's is (released − λ)²/4λ, for the mean relaxation energy λ, where the two are within twofold. A capture is inverted if it releases more than the final charge's relaxation energy. Light's energies are vertical ones, between the level and that band's edge. They're given where they lie in the gap and both charges keep the carrier on the defect, and don't show that it glows. A width is at half height, for a Gaussian. It takes one vibration along the line for all those in the cell, and so is narrower than they would give wherever soft and stiff ones both take part. A cross-section is for direct capture by many phonons alone, into one final structure, and is the coefficient over √(3kT/m), with the density-of-states mass. It leaves out capture through excited or hydrogen-like states, other vibrations, Auger capture and light, so a real one can be far larger. The carrier is taken to be in its band, though many oxides trap holes by themselves. A host's atom between the sites, with an empty site beside it, has sometimes just swung aside by about 1 Å, with its bonds whole. A small v is a vacancy.", "notes_with_values_in_HSE06_unless_they_name_another_method": ["In this host HSE06 traps a hole with no defect, about 0.24 eV from its band's edge. So a defect binds one only by as much as its level is deeper than that.", "Some of these results are doubtful; see the notes after them."], "band_gap_eV": {"HSE06": 4.21, "DD-r²SCAN": 5.54, "HISS": 5.39, "r²SCAN": 3.02}, "level_above_valence_band_eV": {"HSE06": 0.36, "DD-r²SCAN": 1.03, "HISS": 0.83}, "distance_between_the_minima_u½Å": {"HSE06": 2.49, "DD-r²SCAN": 2.95, "HISS": 3.1}, "longest_move_of_an_atom_Å": {"HSE06": 0.25, "DD-r²SCAN": 0.21, "HISS": 0.22}, "part_of_each_relaxation_energy_from_ions_beyond_the_cell_eV": 0.3, "states": [{"charge": 1, "net_spin_μB": 1, "structure_in_HSE06": "One Hf lies between the sites, with 6 O at 2.05 to 2.07 Å. A 4-fold site of Ga is empty, 1.81 Å from the Hf. A 4-fold site of Ga is empty, 1.80 Å from the Hf. The two empty sites are 3.61 Å apart."}, {"charge": 0, "net_spin_μB": 2, "structure_in_HSE06": "One Hf lies between the sites, with 6 O at 2.06 to 2.07 Å. A 4-fold site of Ga is empty, 1.80 Å from the Hf. A 4-fold site of Ga is empty, 1.80 Å from the Hf. The two empty sites are 3.61 Å apart."}], "electron_capture": {"reaction": "Hf_Ga–v_Ga(+1) + e⁻ → Hf_Ga–v_Ga(0)", "centre": "attractive", "energy_released_eV": {"HSE06": 3.85, "DD-r²SCAN": 4.51, "HISS": 4.56}}, "hole_capture": {"reaction": "Hf_Ga–v_Ga(0) + h⁺ → Hf_Ga–v_Ga(+1)", "centre": "neutral", "energy_released_eV": {"HSE06": 0.36, "DD-r²SCAN": 1.03, "HISS": 0.83}}, "agreement_between_methods": {"the_level_lies": {"in the gap's lower half": "HSE06, DD-r²SCAN and HISS"}}, "atoms_in_HSE06": {"bonds_and_near_distances_that_change_most_Å_from_+1_to_0": ["O9–O10 2.33 → 2.82", "O9–Ga4 2.057 → 1.937", "Ga3–O10 2.055 → 1.935", "Ga2–O9 1.954 → 1.862", "O10–Ga1 1.953 → 1.862", "O9–Ga6 1.904 → 1.833", "O10–Ga5 1.904 → 1.833"], "shortest_distances_between_a_vacancy's_neighbours_Å": ["O–O 3.02 → 3.02 (3.04 in the perfect crystal)", "O–O 3.03 → 3.02 (3.04 in the perfect crystal)", "O–O 3.04 → 3.05 (2.95 in the perfect crystal)", "O–O 3.04 → 3.05 (2.95 in the perfect crystal)", "O–O 3.05 → 3.05 (2.95 in the perfect crystal)", "O–O 3.06 → 3.05 (2.95 in the perfect crystal)"], "columns": "atom | place at x = 0, in Å from the defect's middle | move to x = 1, in Å | moments at x = 0 and 1, in μB | Bader charges likewise", "nearest_atoms": ["Hf1 | -0.01 0.02 0.00 | 0.00 -0.02 0.00 | 0.00 0.00 | 2.79 2.78", "O1 | -1.18 -0.01 -3.47 | -0.01 0.01 -0.01 | 0.88 0.88 | -0.72 -0.73", "O2 | 0.38 -1.52 -1.33 | 0.01 0.00 -0.01 | 0.01 0.01 | -1.35 -1.36", "O3 | 1.18 -0.02 3.48 | 0.01 0.01 0.00 | -0.88 0.88 | -0.72 -0.73", "O4 | -0.38 -1.51 1.34 | 0.00 0.00 0.01 | -0.01 0.01 | -1.35 -1.35", "O5 | 0.38 1.51 -1.35 | 0.00 0.00 0.00 | 0.01 0.01 | -1.35 -1.35", "O6 | -0.39 1.51 1.36 | 0.01 -0.01 -0.01 | -0.01 0.01 | -1.35 -1.35", "O7 | 2.05 -0.02 0.22 | 0.01 0.01 0.00 | 0.00 0.00 | -1.37 -1.37", "O8 | -2.06 -0.01 -0.21 | 0.00 0.01 0.00 | 0.00 0.00 | -1.37 -1.37", "Ga1 | 0.75 -2.90 1.64 | -0.06 -0.06 0.01 | 0.00 0.00 | 1.99 1.99", "Ga2 | -0.76 -2.90 -1.64 | 0.06 -0.06 -0.02 | 0.00 0.00 | 1.99 1.99", "O9 | 0.21 -4.52 -1.15 | 0.06 0.00 -0.24 | 0.46 0.00 | -1.05 -1.34", "O10 | -0.22 -4.52 1.15 | -0.06 0.00 0.24 | 0.46 0.00 | -1.05 -1.34", "Ga3 | -2.27 -4.56 1.01 | 0.08 0.00 0.03 | 0.00 0.00 | 2.05 2.05", "Ga4 | 2.27 -4.56 -1.00 | -0.08 0.00 -0.03 | 0.00 0.00 | 2.05 2.05", "Ga5 | 0.73 -6.09 1.64 | -0.04 0.04 0.02 | 0.01 0.00 | 1.98 1.98", "Ga6 | -0.74 -6.10 -1.64 | 0.04 0.04 -0.02 | 0.01 0.00 | 1.98 1.98"]}, "host_crystal": {"primitive_cell_Å": ["0.0000 3.0398 0.0000", "-1.3888 0.0000 5.6410", "6.1283 -1.5199 0.0022"], "supercell_matrix": [[-2, -2, -1], [-4, 1, 0], [1, -1, -2]], "nearest_image_Å": 12.6, "means_over_directions_in_r²SCAN": {"optical_permittivity": 3.78, "static_permittivity": 11.0, "mean_longitudinal_optical_phonon_meV": 80}, "masses_of_one_band_and_valley_in_HSE06": {"electron": {"density_of_states": 0.27, "harmonic_mean": 0.27}, "hole": {"density_of_states": 3.7, "harmonic_mean": 3.6}}}, "notes_on_the_results": {"notes_with_values_in_HSE06_unless_they_name_another_method": ["This Hf_Ga–v_Ga(+1) lies 0.48 eV above the lowest that was found at that charge, and so is metastable. The level between the two charges' lowest states is at 0.84 eV from the valence band's edge.", "In Hf_Ga–v_Ga(+1), Hf has left its site.", "Hf_Ga–v_Ga(+1) is never the lowest charge (a negative U), by at least 0.20 eV: +2 and 0 are equal at 1.04 eV from the valence band's edge.", "Hf_Ga–v_Ga(+1) has opposed moments, and may be a broken-symmetry stand-in for its true spin state.", "In Hf_Ga–v_Ga(0), Hf has left its site.", "In HSE06, DD-r²SCAN and HISS the carrier couldn't be followed, since in HSE06 another atom's moment also reverses between the two states, so there are no curves.", "In r²SCAN a carrier spread over the cell on relaxing, so there are no values.", "The search's lowest states of these two charges lie on different sites, so the level between those needs a change of site."]}, "run_times": ["HSE06 relaxation and search for lower electronic states in our DFT code, 4 runs (169 atoms): 34 to 62 s each on one H100.", "HSE06 in our DFT code: both charges' relaxations, the points of both curves, and the searches for lower electronic states (169 atoms): 347 s on one H100.", "HSE06 relaxation of the perfect supercell, and band edges in the primitive cell, in our DFT code (170 atoms): 19 s on one H200.", "HSE06 electron–phonon couplings with the band edges in our DFT code (169 atoms): 126 s on one H100.", "DD-r²SCAN in our DFT code: both charges' relaxations, the points of both curves, and the searches for lower electronic states (169 atoms): 539 s on one H100.", "DD-r²SCAN relaxation of the perfect supercell, and band edges in the primitive cell, in our DFT code (170 atoms): 17 s on one H200.", "HISS in our DFT code: both charges' relaxations, the points of both curves, and the searches for lower electronic states (169 atoms): 602 s on one H100.", "HISS relaxation of the perfect supercell, and band edges in the primitive cell, in our DFT code (170 atoms): 51 s on one H200.", "r²SCAN in our DFT code: both charges' relaxations, the points of both curves, and the searches for lower electronic states (169 atoms): 1,468 s on 32 vCPUs (AMD EPYC 9755).", "r²SCAN relaxation of the perfect supercell, and band edges in the primitive cell, in our DFT code (170 atoms): 20 s on 32 vCPUs (AMD EPYC)."]}